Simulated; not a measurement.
{"formula": "Ba5Hf4S13", "space_group": "I4/mmm", "property": "surface energy and band edges", "of": {"face": "(1 0 0)", "termination": "Ba5Hf4S13, with Ba5Hf4S13 at 2.48 Å beneath it as cut"}, "method": {"name": "r²SCAN+rVV10 on a slab", "program": "dft", "known_error": "In our r²SCAN tests on ten faces, ionisation energies were 0.8 eV too low on average and up to 1.7 (MgO and ZnO), and seven faces' affinities 0.4 eV off on average and up to 1.2; the surface energy is untested."}, "notes": ["The band edges are the crystal's own, and leave out the face's states in the gap.", "The cut breaks 16.0 Ba–S (3.30 to 3.55 Å) and 3.5 Hf–S (2.48 to 2.49 Å) bonds per nm², for the two new faces together.", "The slab is bare and stoichiometric. A learned potential (PET-OMat) chose its cut and starting positions, from which r²SCAN+rVV10 relaxed it, with its middle held. A reconstruction may have been missed.", "The values leave out spin–orbit coupling."], "caution": "The crystal's structure or ground state is in some doubt; see the notes after the results.", "structure": {"cell": {"a": 4.965, "c": 45.407}, "sites": [["Ba", "2a", 0, 0, 0], ["Ba", "4e", 0, 0, 0.1072], ["Ba", "4e", 0, 0, 0.211], ["Hf", "4e", 0, 0, 0.3339], ["Hf", "4e", 0, 0, 0.4449], ["S", "2b", 0, 0, 0.5], ["S", "4e", 0, 0, 0.2792], ["S", "4e", 0, 0, 0.3903], ["S", "8g", 0, 0.5, 0.0546], ["S", "8g", 0, 0.5, 0.1632]], "relaxed_in": "r²SCAN+rVV10", "starting_structure": "a calculated one from the Materials Project", "slab": {"atoms": 176, "thickness_A": 19.9, "surface_cell": {"a": 4.97, "b": 45.41, "gamma": 90.0}}}, "values": {"surface_energy_J_per_m2": 0.68, "ionisation_energy_eV": 5.01, "electron_affinity_eV": 4.09, "gap_at_face_eV": 0.2, "filled_surface_states_above_valence_top_eV": 0.71, "tensile_surface_stress_averaged_over_directions_N_per_m": 0.9, "outer_atoms_move_out_from_slab_middle_A": {"S": {"least": -0.39, "greatest": 0.28}, "Ba": -0.43, "Hf": -0.13}}, "ground_state": {"method": "r²SCAN+rVV10", "program": "dft", "energy_above_hull_meV_per_atom": 14, "magnetic_order": "none"}, "notes_on_the_results": {"notes": ["A calculation of the band edges in HSE06 failed.", "The remaining notes are on the crystal's structure and ground state.", "At its size, the gap in r²SCAN+rVV10 is typically 20 to 40% too narrow, by our tests, and can be under half the real one."]}, "run_times": {"this_property": ["The learned potential PET-OMat, first guess at the structure, which DFT may not use (22 atoms): 10 s on 4 vCPUs (Intel Xeon).", "The learned potential PET-OMat, screening and relaxations of candidate slabs, 5 runs: from 69 s (at most 128 atoms, 1 face) to 6.0 min (at most 200 atoms, 1 face) on 16 vCPUs, summing to 15 min.", "r²SCAN+rVV10 relaxation in a fixed cell (22 atoms, 25 k-points, cell with vacuum, 5 steps): 22 s on 4 vCPUs (AMD EPYC 9R45).", "r²SCAN+rVV10 single point (22 atoms, 36 k-points, cell with vacuum): 29 s on 4 vCPUs (Intel Xeon 6975P-C).", "r²SCAN+rVV10 single point (22 atoms, 72 k-points): 12 s on 16 vCPUs (AMD EPYC).", "r²SCAN+rVV10 relaxation in a fixed cell, 6 runs (cell with vacuum): from 24 s (44 atoms, 25 k-points, 2 steps) to 8.9 min (176 atoms, 8 k-points, 7 steps) on 16 vCPUs (AMD EPYC), summing to 22 min.", "r²SCAN+rVV10 single point, 15 runs: from 18 s (22 atoms, 84 k-points) to 14 min (110 atoms, 33 k-points, cell with vacuum) on 16 vCPUs (AMD EPYC), summing to 64 min.", "r²SCAN+rVV10 single point (22 atoms, 16 k-points, cell with vacuum): 17 s on 4 vCPUs (AMD EPYC).", "r²SCAN+rVV10 single point with band energies, 2 runs (cell with vacuum): 54 s (44 atoms, 36 k-points, bands at 17 k-points) and 12 min (176 atoms, 6 k-points, bands at 13 k-points) on 16 vCPUs (AMD EPYC).", "r²SCAN+rVV10 single point with band energies (22 atoms, 49 k-points, bands at 1 k-point): 20 s on 4 vCPUs (AMD EPYC).", "HSE06 single point with band energies (22 atoms, 49 k-points, bands at 1 k-point): 65 s on 32 vCPUs (AMD EPYC).", "HSE06 single point (22 atoms, 16 k-points, cell with vacuum): 47 s on 16 vCPUs (AMD EPYC).", "HSE06 single point, out of memory, 2 runs (110 atoms, cell with vacuum): 19 s (4 k-points) and 72 s (5 k-points) on 16 vCPUs (AMD EPYC).", "Together these used 32 vCPU-hours.", "These runs were for 5 cuts of its faces together."]}}